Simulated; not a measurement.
{"subject": "Diffusion of W along the coincidence interface of Cu(111) with Ta-terminated WC-type TaN(0001)", "series": ["Solutes and the host's own atoms diffusing along the coincidence interface of Cu(111) with Ta-terminated WC-type TaN(0001), in which the moving element changes", "Diffusion of W along interfaces of Cu (fcc), in which the liner or cap changes"], "method": "Plane-wave PAW r²SCAN, at a cutoff of 510 eV, with no spin–orbit coupling, zero-point energy, tunnelling or entropy. The periodic cell has 147 sites and one defect, 8.8 Å from its images. Its size is fixed, as are the atoms at its second interface, 14.7 Å away through the Cu and 11.0 Å on the other side. The perfect crystal's cell has 108 sites, and meshes that are about as dense. A learned potential proposed the defect's forms and the hops between them, some of several atoms at once, from 4.5 Å into the Cu, where heights are negative, to 1.0 Å beyond the interface. The guest wasn't tried on the sites of the TaN or inside that, where it may lie lower. An optimiser of ours then relaxed on r²SCAN's forces the forms that might be lowest, and the forms and saddles of the lowest routes, aiming at 0.03 eV/Å, on 6 k-points and with a Gaussian smearing of 0.25 eV. It passed by those of the host's hops that the potential, corrected by the case's DFT results, put about 0.3 eV or more under their route's top. Hops in which atoms pass from site to site in a ring round the cell were left out. Each relaxed hop was traced from end to end, in steps that move no atom by more than about 1 Å, so a short one may have no points but its ends and its top. No frequencies were calculated. Each energy is a single point on 33 k-points, with a search for lower electronic states, extrapolated from a smearing of 0.15 eV. There the program solves a few k-points and interpolates to the rest, and the search's trials take a coarser mesh. The other methods are such single points on r²SCAN's deciding structures, on 33 k-points, scaled to their own volume of Cu: PBEsol (480 eV, lengths × 0.9964) and RPBE (480 eV, lengths × 1.0269). Lengths, charges and moments are r²SCAN's. A route is a chain of hops that carries W on without end, at least partly along the named direction, and its migration barrier is its highest point over that defect's lowest form. A guest and its vacancy or extra atom travel together, within about half the cell's width, so routes on which they part are left out. Each activation energy counts from the lowest state in its own cell, so where the interface binds the mover it can have a higher one than the crystal and still carry more. An activation energy adds the cost of forming that defect from the lowest state of W in the same cell, with the host's atoms taken from or given to the perfect crystal.", "known_errors": "In random cases without a gap, a second search, twice as hard and on another potential, changed the easiest direction's value by 0.03 eV on average (2% of the mean value), and by over 0.1 eV in 4 of 32, and the other direction's by 0.02 eV on average (1% of the mean value), and by over 0.1 eV in 3 of 32. In tests, mostly of metals' grain boundaries, a new search in a cell of about twice the area changed the easiest direction's value by 0.15 eV on average (8% of the mean value), and by over 0.1 eV in 7 of 12, and the other direction's by 0.13 eV on average (6% of the mean value), and by over 0.1 eV in 3 of 11. One ordered boundary or interface at 0 K isn't a real one, which is more disordered and has many routes.", "lab_check": "This sort missed its lab check, of activation energies along wires' interfaces. Differences between liners or caps were off by 0.39 eV, or 128% of their measured size. Real liners and caps are often amorphous, and ours are crystals.", "clean_interface": {"method": "r²SCAN", "surface_cells_of_wire_and_partner": [4, 3], "angle_between_their_shortest_lattice_vectors_deg": 30.0, "wire_strain_percent": 0, "partner_principal_strains_percent": [-0.6, -0.6], "wire_thickness_A": 14.7, "partner_thickness_A": 11.0, "wire_atoms_in_a_full_layer": 12, "wire_atoms_added_at_the_interface": 0, "wires_outer_layers": [{"atoms": 12, "spacing_from_the_partners_first_layer_A": 2.31}], "pairs_across_the_interface": {"Cu-N": {"shortest_A": 3.84}, "Cu-Ta": {"shortest_A": 2.54, "within_3.62_A": {"pairs_per_nm2": 54.2, "mean_A": 2.9}}}, "work_of_separation_J_m2": 3.86, "work_of_parting_one_layer_within_the_wire_J_m2": 3.1, "found_by": "learned potentials' searches over translations and the number of the wire's atoms, with the lowest forms relaxed in r²SCAN. The orientation and termination were chosen, and the interface was kept sharp."}, "doubts": ["Some of these results are doubtful; see the notes after them."], "in_the_perfect_crystal": [{"defect": "W on a site", "searched": {"PET-MAD": {"starts": 5, "forms": 1}, "r²SCAN": {"forms": 1}}, "forms": [{"form": "A", "W": {"neighbours_A": {"Cu": [2.57, 2.57, 2.57, 2.57, 2.57, 2.57, 2.57, 2.57, 2.57, 2.57, 2.57, 2.57]}, "next_atom_beyond_those_A": 3.58, "Voronoi_volume_A3": 12.0, "from_the_nearest_Cu_site_A": 0.0, "Bader_charge_e": 0.57, "moment_muB": 0.0}, "over_the_lowest_form_eV": {"r²SCAN": 0.0}}], "lowest_form_over_the_lowest_state_of_W_here_eV": {"r²SCAN": 0.0, "PBEsol": 0.0, "RPBE": 0.0}}, {"defect": "W in place of Cu, with one Cu vacancy", "searched": {"PET-MAD": {"starts": 20, "forms": 5, "paths": 8}, "r²SCAN": {"forms": 5, "paths": 1}}, "forms": [{"form": "A", "W": {"neighbours_A": {"Cu": [2.56, 2.56, 2.57, 2.57, 2.57, 2.57, 2.57, 2.57, 2.57, 2.57, 2.58, 2.58]}, "next_atom_beyond_those_A": 3.56, "Voronoi_volume_A3": 12.0, "from_the_nearest_Cu_site_A": 0.02, "Bader_charge_e": 0.57, "moment_muB": 0.0}, "emptiest_Cu_site_before_it_was_emptied": {"neighbours_A": {"Cu": [2.53, 2.53, 2.53, 2.53, 2.53, 2.53, 2.53, 2.53, 2.53, 2.53, 2.53, 2.53]}, "next_atom_beyond_those_A": 3.58, "Voronoi_volume_A3": 11.4}, "nearest_atom_to_that_site_now_A": 2.47, "W_to_that_A": 4.36, "over_the_lowest_form_eV": {"r²SCAN": 0.0}}, {"form": "B", "W": {"neighbours_A": {"Cu": [2.56, 2.56, 2.56, 2.56, 2.56, 2.56, 2.56, 2.57, 2.57, 2.57, 2.57, 2.57]}, "next_atom_beyond_those_A": 3.57, "Voronoi_volume_A3": 11.9, "from_the_nearest_Cu_site_A": 0.0, "Bader_charge_e": 0.56, "moment_muB": 0.0}, "emptiest_Cu_site_before_it_was_emptied": {"neighbours_A": {"Cu": [2.53, 2.53, 2.53, 2.53, 2.53, 2.53, 2.53, 2.53, 2.53, 2.53, 2.53, 2.53]}, "next_atom_beyond_those_A": 3.58, "Voronoi_volume_A3": 11.4}, "nearest_atom_to_that_site_now_A": 2.49, "W_to_that_A": 3.57, "over_the_lowest_form_eV": {"r²SCAN": 0.04}}, {"form": "C", "W": {"neighbours_A": {"Cu": [2.56, 2.56, 2.56, 2.56, 2.57, 2.57, 2.57, 2.57, 2.57, 2.57, 2.58, 2.6]}, "next_atom_beyond_those_A": 3.57, "Voronoi_volume_A3": 12.0, "from_the_nearest_Cu_site_A": 0.02, "Bader_charge_e": 0.57, "moment_muB": 0.0}, "emptiest_Cu_site_before_it_was_emptied": {"neighbours_A": {"Cu": [2.53, 2.53, 2.53, 2.53, 2.53, 2.53, 2.53, 2.53, 2.53, 2.53, 2.53, 2.53]}, "next_atom_beyond_those_A": 3.58, "Voronoi_volume_A3": 11.4}, "nearest_atom_to_that_site_now_A": 2.44, "W_to_that_A": 5.04, "over_the_lowest_form_eV": {"r²SCAN": 0.07}}, {"form": "D", "W": {"neighbours_A": {"Cu": [2.53, 2.53, 2.53, 2.53, 2.56, 2.56, 2.6, 2.6, 2.6, 2.6, 2.61]}, "next_atom_beyond_those_A": 3.46, "Voronoi_volume_A3": 13.0, "from_the_nearest_Cu_site_A": 0.1, "Bader_charge_e": 0.59, "moment_muB": 0.0}, "emptiest_Cu_site_before_it_was_emptied": {"neighbours_A": {"Cu": [2.53, 2.53, 2.53, 2.53, 2.53, 2.53, 2.53, 2.53, 2.53, 2.53, 2.53, 2.53]}, "next_atom_beyond_those_A": 3.58, "Voronoi_volume_A3": 11.4}, "nearest_atom_to_that_site_now_A": 2.43, "W_to_that_A": 2.43, "over_the_lowest_form_eV": {"r²SCAN": 0.11}}], "lowest_form_over_the_lowest_state_of_W_here_eV": {"r²SCAN": 1.12, "PBEsol": 1.21, "RPBE": 0.97}, "main_hops": [{"hop": 1, "between_forms": ["D", "D"], "atoms_that_move_A": [["W", 2.33]], "W_at_the_top": {"neighbours_A": {"Cu": [2.42, 2.43, 2.43, 2.43, 2.72, 2.72, 2.73, 2.73]}, "next_atom_beyond_those_A": 3.27, "Voronoi_volume_A3": 14.8, "Bader_charge_e": 0.61, "moment_muB": 0.35}, "top_over_its_two_ends_eV": {"r²SCAN": [1.05, 1.05]}, "top_over_the_lowest_form_eV": {"r²SCAN": 1.15}}], "lowest_route_in_any_direction": {"hops_in_a_repeat": 5, "repeat_A": 2.53, "highest_hop": 1, "migration_barrier_eV": {"r²SCAN": 1.15, "PBEsol": 1.14, "RPBE": 1.14}}}, {"defect": "W as an interstitial, or on a site beside an interstitial Cu atom", "not_calculated": "The learned potential put this defect's forms, and any routes that it found, over 1 eV above another's."}], "at_the_interface": [{"defect": "W on a site", "searched": {"PET-MAD": {"starts": 20, "forms": 5}, "r²SCAN": {"forms": 1}}, "forms": [{"form": "A", "W": {"height_A": -1.09, "neighbours_A": {"Cu": [2.46, 2.57, 2.6, 2.6, 2.61, 2.61, 2.66, 2.68, 2.7], "Ta": [2.55, 3.03, 3.03]}, "next_atom_beyond_those_A": 3.47, "Voronoi_volume_A3": 13.3, "from_the_nearest_Cu_site_A": 0.08, "Bader_charge_e": 0.14, "moment_muB": 0.0}, "over_the_lowest_form_eV": {"r²SCAN": 0.0}}], "lowest_form_over_the_lowest_state_of_W_here_eV": {"r²SCAN": 0.0, "PBEsol": 0.0, "RPBE": 0.0}}, {"defect": "W in place of Cu, with one Cu vacancy", "searched": {"PET-MAD": {"starts": 96, "forms": 73, "paths": 181}, "r²SCAN": {"forms": 13, "paths": 8, "further_tops_looked_at": 11}}, "forms": [{"form": "A", "W": {"height_A": -1.06, "neighbours_A": {"Cu": [2.54, 2.57, 2.63, 2.65, 2.67, 2.67, 2.71, 2.77, 2.79], "Ta": [2.6, 2.84, 2.98]}, "next_atom_beyond_those_A": 3.35, "Voronoi_volume_A3": 14.0, "from_the_nearest_Cu_site_A": 0.34, "Bader_charge_e": 0.1, "moment_muB": 0.0}, "emptiest_Cu_site_before_it_was_emptied": {"height_A": -1.16, "neighbours_A": {"Cu": [2.36, 2.48, 2.54, 2.54, 2.54, 2.55, 2.55, 2.61, 2.7], "Ta": [2.54]}, "next_atom_beyond_those_A": 3.12, "Voronoi_volume_A3": 12.6}, "nearest_atom_to_that_site_now_A": 1.4, "W_to_that_A": 3.76, "host_atoms_well_off_their_sites": 1, "over_the_lowest_form_eV": {"r²SCAN": 0.0}}, {"form": "B", "W": {"height_A": -1.04, "neighbours_A": {"Cu": [2.54, 2.56, 2.6, 2.69, 2.71, 2.72, 2.77, 2.8, 2.84], "Ta": [2.6, 2.8, 2.95]}, "next_atom_beyond_those_A": 3.37, "Voronoi_volume_A3": 14.2, "from_the_nearest_Cu_site_A": 0.39, "Bader_charge_e": 0.09, "moment_muB": 0.0}, "emptiest_Cu_site_before_it_was_emptied": {"height_A": -1.16, "neighbours_A": {"Cu": [2.36, 2.48, 2.54, 2.54, 2.54, 2.55, 2.55, 2.61, 2.7], "Ta": [2.54]}, "next_atom_beyond_those_A": 3.12, "Voronoi_volume_A3": 12.6}, "nearest_atom_to_that_site_now_A": 1.25, "W_to_that_A": 3.72, "host_atoms_well_off_their_sites": 1, "over_the_lowest_form_eV": {"r²SCAN": 0.05}}, {"form": "C", "W": {"height_A": -1.08, "neighbours_A": {"Cu": [2.44, 2.54, 2.63, 2.65, 2.67, 2.72, 2.76, 2.83, 3.1], "Ta": [2.56, 2.93, 2.96]}, "next_atom_beyond_those_A": 3.4, "Voronoi_volume_A3": 14.2, "from_the_nearest_Cu_site_A": 0.17, "Bader_charge_e": 0.06, "moment_muB": 0.0}, "emptiest_Cu_site_before_it_was_emptied": {"height_A": -1.12, "neighbours_A": {"Cu": [2.36, 2.36, 2.36, 2.57, 2.57, 2.57, 2.7, 2.7, 2.7], "Ta": [2.82, 2.82, 2.82]}, "next_atom_beyond_those_A": 3.6, "Voronoi_volume_A3": 12.3}, "nearest_atom_to_that_site_now_A": 1.58, "W_to_that_A": 4.34, "host_atoms_well_off_their_sites": 1, "over_the_lowest_form_eV": {"r²SCAN": 0.33}}, {"form": "D", "W": {"height_A": -1.08, "neighbours_A": {"Cu": [2.42, 2.51, 2.53, 2.53, 2.59, 2.69, 2.69, 2.83], "Ta": [2.61, 2.82]}, "next_atom_beyond_those_A": 3.13, "Voronoi_volume_A3": 13.7, "from_the_nearest_Cu_site_A": 0.44, "Bader_charge_e": 0.11, "moment_muB": 0.0}, "emptiest_Cu_site_before_it_was_emptied": {"height_A": -1.12, "neighbours_A": {"Cu": [2.36, 2.36, 2.36, 2.57, 2.57, 2.57, 2.7, 2.7, 2.7], "Ta": [2.82, 2.82, 2.82]}, "next_atom_beyond_those_A": 3.6, "Voronoi_volume_A3": 12.3}, "nearest_atom_to_that_site_now_A": 1.47, "W_to_that_A": 2.88, "host_atoms_well_off_their_sites": 3, "over_the_lowest_form_eV": {"r²SCAN": 0.37}}], "lowest_form_over_the_lowest_state_of_W_here_eV": {"r²SCAN": 0.55, "PBEsol": 0.64, "RPBE": 0.54}, "main_hops": [{"hop": 1, "between_forms": ["C", "D"], "atoms_that_move_A": [["W", 2.36], ["Cu", 1.75], ["Cu", 1.72], ["Cu", 1.07], ["Cu", 0.83]], "W_at_the_top": {"height_A": -1.03, "neighbours_A": {"Cu": [2.44, 2.5, 2.54, 2.58, 2.63, 2.63, 2.86, 2.89], "Ta": [2.67, 2.69]}, "next_atom_beyond_those_A": 3.11, "Voronoi_volume_A3": 14.2, "Bader_charge_e": 0.03, "moment_muB": 0.0}, "top_over_its_two_ends_eV": {"r²SCAN": [0.56, 0.53]}, "top_over_the_lowest_form_eV": {"r²SCAN": 0.9}}], "lowest_route_along_[-101]": {"highest_hop": 1, "migration_barrier_eV": {"r²SCAN": 0.9, "PBEsol": 0.91, "RPBE": 0.64}}, "lowest_route_along_[1-21]": {"highest_hop": 1, "migration_barrier_eV": {"r²SCAN": 0.9, "PBEsol": 0.91, "RPBE": 0.64}}}, {"defect": "W as an interstitial, or on a site beside an interstitial Cu atom", "not_calculated": "The learned potential put this defect's forms, and any routes that it found, over 1 eV above another's."}], "result": {"in the perfect crystal": {"carried_in_r²SCAN_by": "W in place of Cu, with one Cu vacancy", "activation_energy_eV": {"r²SCAN": 2.27, "PBEsol": 2.36, "RPBE": 2.11}}, "along [-101]": {"carried_in_r²SCAN_by": "W in place of Cu, with one Cu vacancy", "activation_energy_eV": {"r²SCAN": 1.45, "PBEsol": 1.55, "RPBE": 1.18}}, "along [1-21]": {"carried_in_r²SCAN_by": "W in place of Cu, with one Cu vacancy", "activation_energy_eV": {"r²SCAN": 1.45, "PBEsol": 1.55, "RPBE": 1.18}}, "segregation_energy_eV_negative_if_bound": {"r²SCAN": -1.12, "PBEsol": -1.01, "RPBE": -1.09}, "easiest_top_over_the_lowest_state_in_the_perfect_crystal_eV": {"r²SCAN": 0.33, "PBEsol": 0.55, "RPBE": 0.09}, "easiest_direction_less_the_perfect_crystal_eV": {"r²SCAN": -0.82, "PBEsol": -0.81, "RPBE": -0.93}, "agreement": "The methods agree on the sign. In r²SCAN, PBEsol and RPBE the activation energy is lower along the interface. They span 0.12 eV, or 13% of the largest.", "with_the_segregation_energy_counted": {"about": "That difference plus the segregation energy is the change in the activation energy of the flux of W, while it's dilute and in equilibrium with the perfect crystal. A strongly bound one soon fills its sites, and then gains less.", "easiest_direction_less_the_perfect_crystal_eV": {"r²SCAN": -1.94, "PBEsol": -1.81, "RPBE": -2.02}, "agreement": "The methods agree on the sign. In r²SCAN, PBEsol and RPBE that flux has a lower activation energy along the interface. They span 0.21 eV, or 10% of the largest."}, "log10_rates": {"about": "The common logarithm of (kT/h) exp(−E/kT), per second, with that activation energy as E. The prefactor is assumed, and entropies and correlation are left out, so it may be off by a few powers of ten.", "at_100_C": {"easiest direction": {"r²SCAN": -6.7, "PBEsol": -8.0, "RPBE": -3.0, "spread": 5.0}, "perfect crystal": {"r²SCAN": -17.8, "PBEsol": -19.0, "RPBE": -15.6, "spread": 3.4}}, "at_400_C": {"easiest direction": {"r²SCAN": 2.3, "PBEsol": 1.5, "RPBE": 4.3, "spread": 2.8}, "perfect crystal": {"r²SCAN": -3.8, "PBEsol": -4.5, "RPBE": -2.7, "spread": 1.8}}}}, "structures": {"of": "W in place of Cu, with one Cu vacancy, at the interface, relaxed in r²SCAN", "cell_A": [[7.5849, 4.3791, 0.0], [-7.5849, 4.3791, 0.0], [0.0, 0.0, 25.7241]], "interface_at_z_A": 12.86, "symbols": "N N N Ta Ta Ta N N N Ta Ta Ta N N N Ta Ta Ta Cu Cu Cu Cu Cu Cu Cu Cu Cu Cu Cu Cu Ta Ta Ta N N N Ta Ta Ta N N N Ta Ta Ta Ta Ta Ta N N N Ta Ta Ta N N N Ta Ta Ta Ta Ta Ta N N N Ta Ta Ta N N N Ta Ta Ta Cu Cu Cu Cu Cu Cu Cu Cu Cu Cu Cu Cu Cu Cu Cu Cu Cu Cu Cu Cu Cu Cu Cu Cu Cu Cu Cu Cu Cu Cu Cu Cu Cu Cu Cu Cu Cu Cu Cu Cu Cu Cu Cu Cu Cu Cu Cu Cu Cu Cu Cu Cu Cu Cu Cu Cu Cu Cu Cu Cu Cu Cu Cu Cu Cu Cu Cu Cu Cu Cu W", "lowest_form_A": [[2.48, 4.38, 21.23], [2.49, 1.46, 21.23], [-0.05, 2.93, 21.23], [1.62, 0.02, 22.7], [4.19, 1.46, 22.7], [1.63, 2.9, 22.7], [-0.05, 8.76, 21.23], [-0.04, 5.84, 21.23], [-2.58, 7.31, 21.23], [-0.9, 4.4, 22.7], [1.66, 5.84, 22.7], [-0.9, 7.28, 22.7], [5.01, 8.76, 21.23], [5.01, 5.84, 21.23], [2.48, 7.31, 21.23], [4.15, 4.4, 22.7], [6.72, 5.84, 22.7], [4.15, 7.28, 22.7], [0.8, 1.46, 24.98], [-0.38, 3.5, 25.01], [2.15, 3.8, 25.01], [3.15, 1.46, 25.01], [-1.73, 5.84, 24.98], [-2.91, 7.88, 25.01], [-0.38, 8.18, 25.01], [0.62, 5.84, 25.01], [3.32, 5.84, 24.98], [2.14, 7.88, 25.01], [4.68, 8.18, 25.01], [5.68, 5.84, 25.01], [1.59, 0.0, 14.0], [4.17, 1.46, 14.01], [1.58, 2.89, 14.02], [2.46, 4.37, 15.49], [2.47, 1.45, 15.49], [-0.1, 2.91, 15.47], [1.62, -0.0, 16.9], [4.15, 1.46, 16.91], [1.62, 2.91, 16.91], [5.0, -0.0, 18.36], [2.47, 1.46, 18.36], [-0.06, 2.92, 18.35], [1.63, 0.0, 19.8], [4.16, 1.46, 19.8], [1.63, 2.92, 19.8], [-0.92, 4.39, 14.02], [1.65, 5.82, 14.0], [-0.91, 7.28, 14.03], [-0.08, 8.76, 15.45], [-0.06, 5.83, 15.49], [-2.59, 7.29, 15.5], [-0.91, 4.38, 16.91], [1.62, 5.84, 16.91], [-0.9, 7.3, 16.91], [2.47, 4.38, 18.36], [-0.06, 5.84, 18.36], [-2.59, 7.3, 18.36], [-0.9, 4.38, 19.8], [1.63, 5.84, 19.8], [-0.9, 7.3, 19.8], [4.12, 4.37, 14.05], [6.65, 5.82, 13.91], [4.13, 7.3, 14.05], [4.99, 8.76, 15.48], [4.99, 5.84, 15.48], [2.46, 7.3, 15.49], [4.15, 4.38, 16.92], [6.67, 5.84, 16.89], [4.15, 7.3, 16.91], [7.52, 4.38, 18.35], [5.0, 5.84, 18.36], [2.47, 7.3, 18.36], [4.16, 4.38, 19.8], [6.69, 5.84, 19.8], [4.16, 7.3, 19.8], [2.08, 0.71, 1.38], [0.88, 2.93, 1.37], [3.37, 2.93, 1.36], [4.62, 0.78, 1.38], [3.41, 0.02, 3.44], [2.15, 2.2, 3.44], [-0.37, 2.22, 3.44], [0.88, 0.02, 3.45], [0.93, 1.49, 5.52], [-0.34, 3.69, 5.5], [2.19, 3.68, 5.5], [3.46, 1.49, 5.51], [2.24, 0.77, 7.58], [0.96, 2.97, 7.55], [3.49, 2.97, 7.57], [4.76, 0.77, 7.59], [3.53, -0.01, 9.65], [2.24, 2.28, 9.61], [-0.25, 2.21, 9.64], [1.06, 0.04, 9.68], [3.37, 1.42, 11.63], [1.04, 1.53, 11.74], [-0.21, 3.54, 11.72], [-0.44, 5.09, 1.38], [-1.64, 7.3, 1.37], [0.84, 7.31, 1.37], [2.1, 5.16, 1.37], [0.89, 4.4, 3.43], [-0.38, 6.58, 3.44], [-2.9, 6.6, 3.44], [-1.65, 4.4, 3.44], [-1.61, 5.88, 5.5], [-2.86, 8.07, 5.51], [-0.34, 8.06, 5.52], [0.93, 5.87, 5.51], [-0.31, 5.17, 7.56], [-1.58, 7.35, 7.58], [0.98, 7.33, 7.6], [2.24, 5.14, 7.58], [0.97, 4.43, 9.62], [-0.32, 6.68, 9.62], [-2.83, 6.61, 9.66], [-1.51, 4.45, 9.64], [-0.09, 8.22, 11.78], [0.75, 5.9, 11.64], [-1.57, 5.86, 11.74], [-2.56, 7.94, 11.78], [4.61, 5.09, 1.38], [3.41, 7.31, 1.37], [5.9, 7.31, 1.36], [7.15, 5.16, 1.37], [5.94, 4.4, 3.44], [4.68, 6.59, 3.44], [2.16, 6.6, 3.44], [3.41, 4.4, 3.44], [3.46, 5.87, 5.51], [2.19, 8.06, 5.51], [4.72, 8.06, 5.52], [6.0, 5.87, 5.51], [4.79, 5.17, 7.57], [3.49, 7.33, 7.58], [6.04, 7.35, 7.57], [7.3, 5.14, 7.6], [6.09, 4.47, 9.72], [4.84, 6.67, 9.63], [2.28, 6.54, 9.69], [3.62, 4.46, 9.62], [4.92, 8.19, 11.77], [4.28, 5.84, 11.82], [2.49, 7.68, 11.82], [2.42, 3.95, 11.81]], "top_of_the_easiest_route_A": [[2.48, 4.38, 21.23], [2.49, 1.46, 21.23], [-0.05, 2.93, 21.23], [1.62, 0.02, 22.7], [4.19, 1.46, 22.7], [1.63, 2.9, 22.7], [-0.05, 8.76, 21.23], [-0.04, 5.84, 21.23], [-2.58, 7.31, 21.23], [-0.9, 4.4, 22.7], [1.66, 5.84, 22.7], [-0.9, 7.28, 22.7], [5.01, 8.76, 21.23], [5.01, 5.84, 21.23], [2.48, 7.31, 21.23], [4.15, 4.4, 22.7], [6.72, 5.84, 22.7], [4.15, 7.28, 22.7], [0.8, 1.46, 24.98], [-0.38, 3.5, 25.01], [2.15, 3.8, 25.01], [3.15, 1.46, 25.01], [-1.73, 5.84, 24.98], [-2.91, 7.88, 25.01], [-0.38, 8.18, 25.01], [0.62, 5.84, 25.01], [3.32, 5.84, 24.98], [2.14, 7.88, 25.01], [4.68, 8.18, 25.01], [5.68, 5.84, 25.01], [1.61, -0.01, 13.99], [4.17, 1.47, 14.06], [1.66, 2.96, 14.0], [2.47, 4.39, 15.5], [2.46, 1.47, 15.48], [-0.04, 2.94, 15.45], [1.63, 0.01, 16.9], [4.16, 1.47, 16.92], [1.63, 2.93, 16.9], [5.01, 0.01, 18.36], [2.47, 1.47, 18.36], [-0.05, 2.93, 18.35], [1.64, 0.0, 19.8], [4.16, 1.46, 19.81], [1.64, 2.92, 19.8], [-0.9, 4.41, 14.02], [1.62, 5.87, 14.07], [-0.93, 7.3, 14.0], [-0.06, 8.78, 15.45], [-0.06, 5.86, 15.49], [-2.59, 7.32, 15.5], [-0.9, 4.39, 16.91], [1.63, 5.85, 16.92], [-0.9, 7.32, 16.91], [2.48, 4.39, 18.36], [-0.05, 5.85, 18.36], [-2.58, 7.31, 18.36], [-0.89, 4.38, 19.8], [1.64, 5.85, 19.81], [-0.89, 7.3, 19.8], [4.16, 4.41, 14.05], [6.7, 5.89, 13.92], [4.14, 7.3, 13.98], [5.01, 8.75, 15.49], [5.02, 5.87, 15.47], [2.47, 7.32, 15.48], [4.16, 4.4, 16.92], [6.69, 5.85, 16.88], [4.16, 7.31, 16.9], [7.53, 4.39, 18.35], [5.01, 5.85, 18.35], [2.48, 7.31, 18.36], [4.16, 4.38, 19.81], [6.69, 5.84, 19.8], [4.16, 7.3, 19.8], [2.05, 0.67, 1.37], [0.85, 2.89, 1.38], [3.34, 2.89, 1.36], [4.59, 0.74, 1.37], [3.36, -0.06, 3.43], [2.09, 2.13, 3.44], [-0.43, 2.14, 3.46], [0.83, -0.05, 3.46], [0.84, 1.39, 5.54], [-0.42, 3.58, 5.52], [2.1, 3.57, 5.51], [3.38, 1.38, 5.49], [2.13, 0.64, 7.56], [0.84, 2.82, 7.64], [3.4, 2.82, 7.55], [4.68, 0.6, 7.52], [3.41, -0.19, 9.53], [2.19, 2.12, 9.64], [-0.4, 2.02, 9.94], [0.95, -0.11, 9.72], [3.62, 0.4, 11.77], [1.44, 1.45, 11.79], [0.3, 3.57, 11.83], [-0.47, 5.05, 1.37], [-1.68, 7.27, 1.37], [0.81, 7.28, 1.37], [2.06, 5.12, 1.37], [0.83, 4.33, 3.44], [-0.43, 6.52, 3.44], [-2.96, 6.52, 3.43], [-1.7, 4.33, 3.44], [-1.67, 5.77, 5.49], [-2.94, 7.95, 5.49], [-0.41, 7.97, 5.53], [0.85, 5.78, 5.5], [-0.38, 5.03, 7.57], [-1.66, 7.21, 7.56], [0.88, 7.22, 7.6], [2.13, 5.01, 7.55], [0.92, 4.31, 9.66], [-0.43, 6.5, 9.62], [-2.92, 6.36, 9.56], [-1.58, 4.26, 9.62], [-0.35, 8.54, 11.8], [0.38, 6.09, 11.83], [-2.06, 3.22, 11.76], [-1.81, 5.67, 11.71], [4.58, 5.05, 1.37], [3.38, 7.26, 1.37], [5.87, 7.27, 1.36], [7.12, 5.12, 1.38], [5.89, 4.33, 3.44], [4.64, 6.5, 3.43], [2.1, 6.52, 3.43], [3.35, 4.32, 3.44], [3.38, 5.75, 5.49], [2.12, 7.95, 5.5], [4.65, 7.94, 5.49], [5.92, 5.76, 5.54], [4.67, 5.01, 7.57], [3.4, 7.17, 7.54], [5.94, 7.19, 7.61], [7.2, 5.02, 7.68], [5.9, 4.22, 9.71], [4.66, 6.47, 9.65], [2.12, 6.42, 9.64], [3.45, 4.28, 9.61], [5.0, 5.31, 11.78], [2.46, 4.9, 11.8], [2.34, 7.32, 11.86], [3.89, 2.92, 11.83]]}, "notes_on_the_results": {"doubts": ["For W in place of Cu, with one Cu vacancy, at the interface: its highest hop along [-101] moves 5 atoms at once, by 7.7 Å in all, in a cell only 8.8 Å wide, so its barrier may depend on that width.", "For W in place of Cu, with one Cu vacancy, at the interface: its highest hop along [1-21] moves 5 atoms at once, by 7.7 Å in all, in a cell only 8.8 Å wide, so its barrier may depend on that width."]}, "run_times": ["search for forms and paths on the learned potential PET-MAD, 18 runs (107 to 147 atoms): 1 to 2,587 s each on 8 vCPUs (AMD EPYC, AMD EPYC 9755, Intel Xeon).", "search for forms and paths on the learned potential PET-MAD, 2 runs (146 to 148 atoms): 1,492 to 3,267 s each on 16 vCPUs (AMD EPYC 9755, Intel Xeon 6975P-C).", "force constants on the learned potential PET-MAD, from which DFT's optimiser starts, 11 runs (146 to 147 atoms): 52 to 229 s each on 8 vCPUs (AMD EPYC 9755).", "r²SCAN relaxations of forms, paths and saddles in the DFT code, 16 runs (146 to 147 atoms): 22 to 299 s each on one H100.", "r²SCAN single point, with a search for lower electronic states, in the DFT code, 13 runs (107 to 147 atoms): 31 to 45 s each on one H100.", "PBEsol stresses of the perfect crystal, for its lattice, in the DFT code (1 atoms): 4 s on 16 vCPUs (AMD EPYC).", "PBEsol single point, with a search for lower electronic states, in the DFT code, 9 runs (107 to 147 atoms): 24 to 34 s each on one H100.", "RPBE stresses of the perfect crystal, for its lattice, in the DFT code (1 atoms): 5 s on 16 vCPUs (AMD EPYC).", "RPBE single point, with a search for lower electronic states, in the DFT code, 9 runs (107 to 147 atoms): 26 to 48 s each on one H100.", "r²SCAN single point, with a search for lower electronic states, in the DFT code (147 atoms): 59 s on one H200.", "PBEsol single point, with a search for lower electronic states, in the DFT code (147 atoms): 34 s on one H200.", "RPBE single point, with a search for lower electronic states, in the DFT code (147 atoms): 35 s on one H200.", "r²SCAN relaxations of forms, paths and saddles in the DFT code, 6 runs (107 to 108 atoms): 361 to 1,292 s each on 16 vCPUs (AMD EPYC 9755, Intel Xeon Platinum 8488C)."]}